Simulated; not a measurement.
{"property": "core-level binding energies and their shifts (XPS)", "surface": "bare RuAl(110)", "species": "F2 (fluorine), after a reaction on the surface. It is split into 2 × F (bonded to the surface's Al and Ru). Within the adsorbate 1 F–F bond opened.", "structure_from": "r²SCAN+rVV10 in our DFT code relaxed it, after a search with a learned potential. That search was for the whole adsorbate and met this product on the way, so other products may lie lower, and the barrier to it wasn't calculated. In that functional it lies at -7.61 eV from the clean slab and the free adsorbate.", "series": ["Core levels of the products of the adsorption of the halogens on bare RuAl(110), changing the halogen", "Core levels of the products of the adsorption of fluorinating gases on bare RuAl(110), changing the gas", "Core levels of the products of the adsorption of F2 on bare silicides and aluminides, changing the compound"], "slab": "The slab was cut from the bulk crystal, with 4 atomic layers. The lowest 2 are held at the bulk's places. Here its cell has 32 Ru, 32 Al and 2 F in all, on 1.00 nm², which makes 1.00 of the added species per nm².", "definition": "A binding energy is the energy that takes one electron out of that atom's core shell, with the other electrons relaxed and the nuclei held, as in the main line of an X-ray photoelectron spectrum (XPS). It counts from the Fermi level. For a shift from a gas, the clean face's work function is added. A shift is this line less the other, so that a positive one is a higher binding energy. Its initial-state part is the change in the depth of the shell's Kohn–Sham level without a hole, and its final-state part is the rest, which is negative where the hole is better screened. Satellites, multiplets and vibrations are left out.", "method": "Plane-wave PAW DFT in VASP 6.6.1, in r²SCAN, RPBE and PBEsol, all on that one structure, with a cutoff of 450 eV, real-space projectors, Gaussian smearing of 0.15 eV, a Γ-centred 3×3 mesh, and the Coulomb kernel cut off across the vacuum. The PAW files are Ru, Al_GW and F. Each energy is the difference of two self-consistent total energies, with and without the hole (ΔSCF). The hole is spherical and has no spin, and the rest of the core is frozen. The runs have no spin. The electron goes to the Fermi level. Our own classical correction, for a charge and its mirror image with the calculated dipole, takes out the repulsion of the hole's periodic images. Charges are Bader's, from critic2, and count the hole's own. They're only a rough guide to a shift, since a hole makes its atom's basin swell, and the border between two atoms of one element moves easily. So a species' gain of Bader electrons overstates what the hole draws from the slab, most of all where its atom is bonded to the surface. A bond here is a distance within about 0.4 Å of the sum of two covalent radii.", "scale": "The calculation gives only differences, so each functional is made to match one measured line of each element, which no shift depends on: F 1s at 694.31 eV in HF gas (as given by Beach, 1985); Ru 3d5/2 at 280 eV from the Fermi level in ruthenium (as given by the X-Ray Data Booklet); Al 2p3/2 at 72.7 eV from the Fermi level in aluminium (as given by Preobrajenski et al., 2021).", "known_errors": "Our lab check was on faces of metals, clean and with atoms or small molecules. r²SCAN missed 19 measured shifts of the substrate's own top atoms by 0.07 eV on average, or 20% of their mean size (RPBE by 0.06 eV and PBEsol by 0.06 eV), and by 0.1 at most, and had the right sign in 15 of the 15 of 0.2 eV or more. It missed 34 binding energies by 0.20 eV on average, or 0.05% (RPBE by 0.26 eV and PBEsol by 0.27 eV), and by 0.7 at most. In a change of those from one species or surface to another it missed by 0.29 eV, or 23% of the changes' mean size. That met our own marks. It had no case like this one, with such a species on this sort of substrate, so these values' errors may be larger. The scale of Ru and Al is set in a metallic crystal, and carries over to other materials less well. On such scales r²SCAN's binding energies of gases were off from measurements by -0.1 to +0.1 eV for Sn, -1.2 to -0.3 eV for Ti, -1.1 to -0.3 eV for Cr, +0.3 to +0.4 eV for Fe and +0.2 to +0.9 eV for Co (at most 0.3%), and no other element was tested. A distance between such a line and another element's has that error too, and shifts between like compounds should be surer. On the molecules by which we chose the PAW files, r²SCAN's shifts differed on average from those of all-electron PySCF, whose whole core relaxes, by 0.03 eV for F (3%; 8 molecules; 0.01 eV in the final-state part alone), 0.34 eV for Ru (5%; 3 molecules; 0.07 eV in the final-state part alone) and 0.15 eV for Al (6%; 6 molecules; 0.09 eV in the final-state part alone). In tests on Al, Cu or Ru, a line moved by 0.02 eV on average and 0.07 at most with the holes twice as far apart, at the same coverage (6 holes, in PBEsol); by 0.01 eV on average and 0.02 at most with a finer k-mesh (6 holes, in PBEsol); by 0.04 eV on average and 0.14 at most with a cutoff of 600 eV and exact projectors (6 holes, in r²SCAN). At the top of a tall species the holes' distance moved one by 0.11 eV. No thicker slab of a metal was tested. No shift of a surface species from a free molecule was checked against measurements, and such a one also has the error of the face's vacuum level. The lines are for this coverage, and include the field of the species in the other cells. In three PBEsol tests outside metals, a quarter of the coverage moved a line by 0.14 to 0.37 eV, or 14 to 27% of the species' change to the vacuum level. A line also depends on its structure: bonds 0.02 Å shorter moved one molecule's Hf 4f by 0.22 eV.", "substrate": {"about": "Its own lines are of a hole in a supercell of 128 atoms of the bulk crystal, at the slab's calculated lattice. The scales' crystals have lattices of their own, so even a pure metal's line can differ a little from the one that sets its scale.", "binding_energy_eV": {"Ru 3d5/2": {"r²SCAN": 278.67, "RPBE": 278.71, "PBEsol": 278.68}, "Al 2p3/2": {"r²SCAN": 71.62, "RPBE": 71.71, "PBEsol": 71.67}}, "clean_face's_work_function_eV": {"r²SCAN": 4.75, "RPBE": 4.58, "PBEsol": 4.8}, "work_function_with_the_species_in_r²SCAN_eV": 5.03}, "lines": [{"line": "F 1s", "atom": "F1", "which_is": "F, bonded to Al and Ru of the surface", "atoms_like_it_with_itself": 2, "bond_lengths_ang": {"surface Al": [1.76], "surface Ru": [2.31]}, "height_over_the_clean_face's_outermost_heavy_atom_ang": 1.5, "binding_energy_eV": {"r²SCAN": 684.24, "RPBE": 684.17, "PBEsol": 684.28}, "shifts": [{"from": "free F2's F bonded to F", "eV": {"r²SCAN": -7.77, "RPBE": -7.92, "PBEsol": -7.77}, "initial-state_part_in_r²SCAN_eV": -3.15, "final-state_part_in_r²SCAN_eV": -4.62}], "in_r²SCAN": {"bader_charge_without_and_with_the_hole_e": [-0.83, -0.11], "species'_gain_of_bader_electrons_with_the_hole": 0.3, "correction_for_the_hole's_images_already_included_eV": -0.01}}, {"line": "Ru 3d5/2", "atom": "Ru2", "which_is": "surface Ru bonded to 6 Al and 4 Ru, and to F of the species", "atoms_like_it_with_itself": 2, "bond_lengths_ang": {"Al": [2.49, 2.53, 2.55, 2.56, 2.62, 2.79], "Ru": [2.8, 2.93, 2.98, 3.16], "species F": [2.31]}, "height_over_the_clean_face's_outermost_heavy_atom_ang": 0.0, "binding_energy_eV": {"r²SCAN": 278.54, "RPBE": 278.57, "PBEsol": 278.57}, "shifts": [{"from": "the substrate's own line", "eV": {"r²SCAN": -0.12, "RPBE": -0.14, "PBEsol": -0.11}, "initial-state_part_in_r²SCAN_eV": 0.01, "final-state_part_in_r²SCAN_eV": -0.13}], "in_r²SCAN": {"bader_charge_without_and_with_the_hole_e": [-1.49, -1.37], "correction_for_the_hole's_images_already_included_eV": 0.0}}, {"line": "Al 2p3/2", "atom": "Al3", "which_is": "surface Al bonded to 6 Ru and 2 Al, and to F of the species", "atoms_like_it_with_itself": 2, "bond_lengths_ang": {"Ru": [2.49, 2.56, 2.57, 2.57, 2.74, 2.79], "Al": [2.86, 2.94], "species F": [1.76]}, "height_over_the_clean_face's_outermost_heavy_atom_ang": 0.0, "binding_energy_eV": {"r²SCAN": 72.32, "RPBE": 72.38, "PBEsol": 72.33}, "shifts": [{"from": "the substrate's own line", "eV": {"r²SCAN": 0.7, "RPBE": 0.67, "PBEsol": 0.66}, "initial-state_part_in_r²SCAN_eV": 0.67, "final-state_part_in_r²SCAN_eV": 0.03}], "in_r²SCAN": {"bader_charge_without_and_with_the_hole_e": [1.99, 0.85], "correction_for_the_hole's_images_already_included_eV": 0.0}}], "agreement_of_the_functionals": {"shifts_whose_sign_they_agree_on": 3, "shifts_whose_sign_they_disagree_on": 0, "their_mean_span": "0.07 eV, or 2% of the shifts' mean size"}, "clean_face's_top_atoms'_binding_energies_in_r²SCAN_eV": ["Ru bonded to 6 Al and 4 Ru, 0.0 Å deep: 278.53", "Al bonded to 6 Ru and 4 Al, 0.0 Å deep: 71.71", "Al bonded to 8 Ru and 6 Al, 2.1 Å deep: 71.68", "Ru bonded to 8 Al and 6 Ru, 2.1 Å deep: 278.81"], "structure": {"about": "In Å, with z along the outward normal. The atoms with lines are numbered, and the rest of the species and the slab's nearest atoms follow.", "cell_ang": [[11.907, 0.0, 0.0], [-5.954, 8.42, 0.0], [0.0, 0.0, 18.0]], "atoms": ["F1 0.00 0.00 0.00", "Ru2 1.36 2.99 -1.45", "Al3 -0.27 1.02 -1.41", "F 2.51 1.60 0.00", "Al 2.78 0.58 -1.41", "Ru 1.15 -1.39 -1.45", "Ru -1.80 2.98 -1.47", "Al -0.18 4.95 -1.47", "Al 2.74 2.91 -3.57", "Al 2.75 5.12 -1.50", "Ru -1.71 0.80 -3.53", "Ru 1.25 0.80 -3.47", "Ru 4.16 2.95 -1.46", "Ru -1.66 -1.35 -1.46", "Al -0.22 2.92 -3.54", "Ru 1.25 5.02 -3.56", "Al -3.20 0.77 -1.46", "Al -0.23 -1.31 -3.57"]}, "run_times": ["the ground state of a slab in VASP, in PBEsol and then RPBE and then r²SCAN (66 atoms): 737 s on 16 vCPUs (AMD EPYC).", "a core hole of a slab in VASP, in PBEsol and then RPBE and then r²SCAN, 3 runs (66 atoms): 576 to 849 s each on 16 vCPUs (AMD EPYC, Intel Xeon)."]}